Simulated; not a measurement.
{"title": "On bare α-Al₂O₃(0001), one Al atom takes 1 Me₂amd", "sort": "removal by an acid", "process": "A model of a step in thermal atomic layer etching. Materials and reagents are varied systematically, so this pair needn't be a known or workable etch.", "surface": "bare α-Al₂O₃(0001). The reacting atom is one of the top Al atoms, chosen for its low coordination. It starts with 3 O as neighbours.", "notation": "Each energy is that of its equation's right side less the left, so it's negative where energy is released. What isn't in square brackets is a gas. Me₂amd is N,N'-dimethylacetamidinate.", "series": [{"series": "On oxides, a metal atom takes 1 Me₂amd", "what_changes": "the surface", "here": "bare α-Al₂O₃(0001)"}, {"series": "On bare α-Al₂O₃(0001), one Al atom takes 1 of an anionic ligand", "what_changes": "the ligand", "here": "Me₂amd"}, {"series": "On bare α-Al₂O₃(0001), one Al atom takes one Me₂amd after another", "what_changes": "their number", "here": 1}], "method": {"slab": "The slab was cut from the bulk crystal, with 4 Al–O₃–Al layers, of which the lowest is held. Its back is bare and relaxed. For this record DFT relaxed all but the 35 held atoms of the slab's 140 (Al₅₆O₈₄), in a periodic cell of 12.58 by 12.58 Å at 120° (1.37 nm²) that is 27.5 Å high.", "dft": "Plane-wave PAW DFT in our DFT code, with a cutoff of 570 eV (around which the plane waves fade out), the Γ point alone, Gaussian smearing of 0.02 eV and a dipole correction. Each gas is one molecule in a box, at the same cutoff. Structures were converged on r²SCAN+rVV10's own forces, to 0.03 eV/Å unless a doubt says otherwise, by our optimiser, in which a learned potential only chooses the next point. Each energy is then a single point with a search for lower electronic states, magnetic ones included. The values in HSE06-D3(BJ), rev-vdW-DF2, RPBE and ωB97M-V are such single points on r²SCAN+rVV10's structures, and not those methods' own minima or saddles. RPBE has no dispersion term, so can put a state that dispersion binds, as it does a large adsorbed molecule, far too high.", "search": "Each changed surface was searched with the potential PET-MAD-S 1.6, learned from r²SCAN without spin, with D3(BJ) added, in 672 relaxations from random starts, short hot dynamics, ligands placed anew, hops of anions and hops of protons. Only forms in which every ligand is whole and bonded to the reacting atom, and no other metal atom has moved by over 1.6 Å, were counted. Those counts include a deeper search, from new starts and with more moves of anions, for the surface with 1 Me₂amd on its Al atom and 1 H on its O atoms. Molecules' shapes and spins were searched with the learned potential OrbMol-v2. DFT relaxed the lowest one or few of each, and its own lowest is given. A lower form may exist."}, "known_errors": ["This sort missed our check against whether acetylacetone etches oxide powders continuously, a little or not at all, which tests only an order. Over 9 cases, the energy of an atom's whole removal from one flat face in r²SCAN+rVV10 put 7 of 20 like pairs (35%) in the measured order, where the mark was 75% and chance gives 50%. So these energies alone don't tell which oxides an acid etches. No other acid was tested. Split afterwards, 4 of 6 pairs of one valence were right, but only 3 of the other 14. The likely reason is that these energies lack the entropy of the gas that is used up, and so favour a metal that takes more ligands.", "A search with twice the effort and another seed led DFT to a form of one of the changed surfaces over 0.1 eV lower in 11 of 46 repeated cases (by up to 1.33 eV). Those repeats were made without any deeper search. On halides, slabs with 1.5 to 2.1 times the atoms changed 12 cases' energies by 0.076 eV on average (2.1% of their mean size), and by at most 0.22. VASP, on the same structures and where it found the same total moments, changed 26 cases' energies by 0.035 eV on average (1.3% of their mean size), and by at most 0.18. A finer k-mesh changed 24 cases' energies by 0.007 eV on average (0.2% of their mean size), and by at most 0.08.", "With two or more ligands on the atom, one search alone can miss a far lower form. ", "Molecules and crystals passed our check of the changes between like cases, against measured or tabulated enthalpies, which include the vibrations that these energies lack. r²SCAN+rVV10's mean errors, with their shares of the enthalpies' mean size, were 0.17 eV (5%) for 19 sublimations of halides, 0.10 eV (9%) for 13 gaseous dimers and adducts, 0.31 eV (33%) for 9 gas reactions that each exchange two to four F for Cl (half of it from InF₃ alone) and 0.33 eV (35%) for 4 reactions that form gaseous acetylacetonates. In the first two groups its values mostly lie above the enthalpies. On r²SCAN+rVV10's structures the four shares were 4, 8, 50 and 52% in HSE06-D3(BJ); 11, 10, 39 and 46% in rev-vdW-DF2; 43, 42, 41 and 53% in RPBE; 4, 5, 35 and 24% in ωB97M-V.", "Energies are electronic ones, extrapolated to no smearing, with no zero-point, thermal or entropy terms and no spin–orbit coupling. They hold for this slab and coverage, and the slab's size wasn't varied for this case.", "These are differences between minima. No barrier was calculated, nor any decomposition of the ligands, and each gas is the one written molecule, though some would condense or form larger ones."], "values": [{"quantity": "energy to take up the last ligand from its acid", "definition": "[the starting surface] + H(Me₂amd) → [the surface with 1 Me₂amd on its Al atom and 1 H on its O atoms]", "eV": {"r²SCAN+rVV10": -2.51, "HSE06-D3(BJ)": -2.55, "rev-vdW-DF2": -2.29, "RPBE": -1.49, "ωB97M-V": -2.44}, "agreement": "The 4 methods with dispersion agree on the sign, and span 0.26 eV, or 10% of r²SCAN+rVV10's value. RPBE, without dispersion, has the same sign as r²SCAN+rVV10."}], "notes": ["In the search for the surface with 1 Me₂amd on its Al atom and 1 H on its O atoms, the learned potential met a form 0.21 eV below its own lowest, in which a proton went back to a ligand or to a metal atom, and which DFT didn't calculate. That form was passed over, so the state may be metastable."], "states": {"about": "All of these are r²SCAN+rVV10's, unless a key names another method. An atom's number is its place in the cell, and a bonded neighbour is any atom within about 1.3 times the sum of the covalent radii. A slab's gap and edges are those of the whole thin slab at its k-points, surface states and underside included, so they aren't the material's own. The dipole is the whole cell's, and is positive where its positive end is on top. Numbers differ from state to state. Positions are those of the reacting atom, its ligands and their bonded neighbours, or of the atoms around a vacancy, with the vacuum along +z.", "each": [{"state": "the starting surface", "formula": "Al₅₆O₈₄", "bonded_neighbours_Å": {"Al139": "O130 1.69, O126 1.69, O118 1.69"}, "bonds_that_tie_it_to_the_surface_Å": {"Al139": [1.69, 1.69, 1.69]}, "bader_charges_e": {"Al139": 2.55}, "gap_eV": {"r²SCAN+rVV10": 5.37, "HSE06-D3(BJ)": 6.18}, "band_edges_from_the_vacuum_eV": {"r²SCAN+rVV10": {"highest_filled": -6.65, "lowest_empty": -1.28}, "HSE06-D3(BJ)": {"highest_filled": -7.37, "lowest_empty": -1.19}}, "dipole_e_Å": 0.01, "positions_Å": "O118 10.56 3.56 12.62; O126 8.71 5.81 12.62; O130 7.69 3.08 12.62; Al139 8.98 4.15 12.76"}, {"state": "the surface with 1 Me₂amd on its Al atom and 1 H on its O atoms", "formula": "Al₅₆C₄H₁₀N₂O₈₄", "other_starts_relaxed_by_dft_lie_higher_by_eV": [0.05], "bonded_neighbours_Å": {"Al139": "O126 1.71, O118 1.74, O133 1.80, N146 1.86", "H141": "O130 0.96"}, "bonds_that_tie_it_to_the_surface_Å": {"Al139": [1.71, 1.74, 1.8]}, "ligands'_bonds_to_metal_atoms_Å": ["Me₂amd: N142–Al135 1.91, N146–Al139 1.86"], "rise_from_its_starting_place_Å": 0.72, "bader_charges_e": {"Al139": 2.56, "N142": -1.44, "N146": -1.47, "sum over the ligands": -0.82}, "gap_eV": {"r²SCAN+rVV10": 4.63, "HSE06-D3(BJ)": 5.57}, "band_edges_from_the_vacuum_eV": {"r²SCAN+rVV10": {"highest_filled": -5.42, "lowest_empty": -0.79}, "HSE06-D3(BJ)": {"highest_filled": -6.11, "lowest_empty": -0.54}}, "dipole_e_Å": 0.78, "positions_Å": "O118 10.57 3.68 12.66; O126 8.77 5.78 12.63; O130 7.67 3.08 12.62; O133 11.28 6.15 12.58; Al135 12.55 7.23 13.18; Al139 10.11 5.15 13.48; H141 8.40 3.70 12.58; N142 12.27 7.04 15.06; C143 13.21 7.95 15.72; C144 11.44 6.31 15.79; C145 11.49 6.40 17.29; N146 10.51 5.49 15.26; C147 9.62 4.73 16.15; H148 12.69 8.67 16.37; H149 13.96 7.41 16.30; H150 13.73 8.53 14.96; H151 11.37 5.42 17.74; H152 12.42 6.83 17.65; H153 10.67 7.02 17.66; H154 9.08 5.37 16.85; H155 10.16 3.96 16.72; H156 8.88 4.21 15.54"}, {"state": "H(Me₂amd)", "formula": "C₄H₁₀N₂", "other_starts_relaxed_by_dft_lie_higher_by_eV": [0.05], "bonded_neighbours_Å": {"H1": "N2 1.00"}, "bader_charges_e": {"H1": 0.39, "N6": -1.24}}]}, "run_times": ["r²SCAN+rVV10 relaxation in our DFT code, with the learned potential PET-MAD choosing the steps, 3 runs (140 to 156 atoms): 36 to 191 s each on 16 vCPUs (AMD EPYC, Intel Xeon).", "r²SCAN+rVV10 single point in our DFT code, with a search for lower electronic states, 3 runs (140 to 156 atoms): 47 to 57 s each on 16 vCPUs (AMD EPYC).", "search for low forms with the learned potential PET-MAD and D3(BJ), 4 runs (142 to 156 atoms): 1,704 to 5,257 s each on 16 vCPUs (AMD EPYC, Intel Xeon).", "search for low forms with the learned potential PET-MAD and D3(BJ) (140 atoms): 2,277 s on 32 vCPUs (Intel Xeon).", "rev-vdW-DF2 single point in our DFT code, with a search for lower electronic states, 2 runs (140 to 156 atoms): 32 to 41 s each on 16 vCPUs (AMD EPYC).", "RPBE single point in our DFT code, with a search for lower electronic states, 2 runs (140 to 156 atoms): 20 to 103 s each on 16 vCPUs (AMD EPYC, Intel Xeon).", "HSE06-D3(BJ) single point in our DFT code, with a search for lower electronic states (140 atoms): 16 s on one H200.", "ωB97M-V single point in our DFT code, with a search for lower electronic states (140 atoms): 20 s on one H200.", "HSE06-D3(BJ) single point in our DFT code, with a search for lower electronic states (156 atoms): 356 s on 16 vCPUs (Intel Xeon).", "ωB97M-V single point in our DFT code, with a search for lower electronic states (156 atoms): 893 s on 16 vCPUs (Intel Xeon).", "search for a molecule's low forms with the learned potential OrbMol-v2 (16 atoms): 80 s on 8 vCPUs (AMD EPYC).", "r²SCAN+rVV10 relaxation of a molecule in our DFT code, with the learned potential OrbMol-v2 choosing the steps, 2 runs (16 atoms): 28 to 30 s each on 16 vCPUs (AMD EPYC).", "r²SCAN+rVV10 single point of a molecule in our DFT code, with a search for lower electronic states, 2 runs (16 atoms): 45 to 47 s each on 8 vCPUs (AMD EPYC).", "rev-vdW-DF2 single point of a molecule in our DFT code, with a search for lower electronic states (16 atoms): 47 s on 8 vCPUs (AMD EPYC).", "RPBE single point of a molecule in our DFT code, with a search for lower electronic states (16 atoms): 29 s on 8 vCPUs (AMD EPYC).", "HSE06-D3(BJ) single point of a molecule in our DFT code, with a search for lower electronic states (16 atoms): 27 s on 16 vCPUs (AMD EPYC).", "ωB97M-V single point of a molecule in our DFT code, with a search for lower electronic states (16 atoms): 129 s on 16 vCPUs (AMD EPYC)."]}